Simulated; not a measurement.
{"formula": "SrHg3", "space_group": "P6_3/mmc", "property": "vacancy", "of": {"defect": "Sr vacancy", "charge": 0}, "method": {"name": "r²SCAN supercell, relaxed in a fixed cell", "program": "dft", "known_error": "In 25 pure metals the vacancy's energy was 0.3 eV from the measured one on average and up to 1.1 eV off; no alloy or metallic compound was checked, and of magnetic compounds only two oxides, whose O vacancies were 0.3 and 0.9 eV too high."}, "notes": ["It is in a supercell of 48 atoms that repeats every 10.2 Å.", "Its cell was run without spin, so no moment was looked for.", "In the compound the chemical potential of Sr is at most its element's, and wherever it is lower, the vacancy costs less by as much.", "The values leave out spin–orbit coupling."], "structure": {"cell": {"a": 7.013, "c": 5.124}, "sites": [["Sr", "2c", "1/3", "2/3", 0.25], ["Hg", "6h", 0.8453, 0.6906, 0.25]], "relaxed_in": "r²SCAN", "starting_structure": "a calculated one from the Materials Project"}, "values": {"formation_energy_with_its_atom_put_in_its_element_eV": 2.15, "the_same_with_no_atom_moved_eV": 2.4, "element_as": "fcc Sr (space group Fm-3m, ferromagnetic in r²SCAN, unlike the real metal; the moments lower that metal by about 8 meV per Sr atom)", "change_of_net_moment_muB": null}, "ground_state": {"method": "r²SCAN", "program": "dft", "energy_above_hull_meV_per_atom": 0, "magnetic_order": "none"}, "notes_on_the_results": {"notes": ["Relaxing moves the nearest atoms: 12 Hg by 0.06 to 0.36 Å inwards. The distances that shorten by 0.4 Å or more, to under 3.6 Å, are 6 Hg–Hg from 3.76 to 3.28 Å.", "A learned potential (PET-OMat) gave DFT its first guess, and found no other low minimum by pushing the atoms around this vacancy. From the undistorted crystal, DFT reached the same energy."]}, "run_times": {"this_property": ["The learned potential PET-OMat, relaxations of a supercell with a vacancy (47 atoms, 1 defect position): 24 s on 16 vCPUs (Intel Xeon).", "r²SCAN relaxation in a fixed cell, 3 runs (3×3×3 k-mesh): from 64 s (47 atoms, 4 steps) to 2.1 min (48 atoms, 3 steps) on 16 vCPUs (Intel Xeon), summing to 4.3 min.", "r²SCAN single point, 2 runs (8 atoms): 10 s (162 k-points) and 22 s (900 k-points) on 4 vCPUs (Intel Xeon).", "r²SCAN single point, 2 runs (47 atoms): 85 s (3×3×3 k-mesh) and 3.2 min (150 k-points) on 16 vCPUs (Intel Xeon).", "Together these used 2.5 vCPU-hours.", "Its runs, timed or not, include those on the perfect crystal, but not any shared ones behind its element's energy."]}}